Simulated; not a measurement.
{"formula": "Y2Ru3Ge", "space_group": "R-3m", "property": "optical response and colour of a metal", "method": {"name": "r²SCAN", "program": "dft", "known_error": "In our tests on 21 metals, its reflectance near 633 nm missed the measured one by 4 percentage points in the median, but by 19 to 28 in copper, TiN and AuAl₂, and in an earlier test by 38 in VN."}, "notes": ["The spectrum is that of independent particles, without local fields or spin–orbit coupling. The free electrons' damping isn't calculated, but taken as 0.1 eV. The transitions between bands are smeared by 0.1 eV, and their lifetimes, which would smooth peaks and dips, are left out.", "A reflectance is a flat surface's at normal incidence, and the colour is that of its mirror reflection in daylight. They and ε are means over polarisations. The film is free-standing and has that mean ε, and the sunlight is AM1.5G. The sphere is far smaller than the wavelength, and a value for a range is a mean over photon energy.", "These are the figures of the magnetic order that is given, and can change much with that order. The plasma energy and colour can be far off if the moments are false.", "The lowest plasmon is taken as the first energy at which ε₁ rises through zero with an ε₂ under 2, or under 5 if that zero is sharp. The strongest peak of energy loss can lie far higher. Over 8 eV ε₁ often grazes zero, so the plasmon can be many eV wide, and another zero could have counted. Its energy hasn't been tested against measurement.", "The remaining notes are on the crystal's structure and ground state.", "r²SCAN can give a metal moments that are too large, or that the real one lacks, and can choose the wrong order."], "caution": "The crystal's structure or ground state is in some doubt; see the notes after the results.", "structure": {"cell": {"a": 5.437, "c": 12.531}, "sites": [["Y", "6c", 0, 0, 0.3752], ["Ru", "9d", 0.5, 0, 0.5], ["Ge", "3a", 0, 0, 0]], "relaxed_in": "r²SCAN", "starting_structure": "a calculated one from the Alexandria database"}, "values": {"unscreened_plasma_energy_of_free_electrons_eV": 3.68, "least_unscreened_plasma_energy_over_polarisations_eV": 3.55, "polarisation_of_plasmon_and_onset": "none, as they are those of the mean ε", "lowest_plasmon_eV": 15.41, "interband_onset_eV": null, "reflectance_percent": {"450 nm": 53, "550 nm": 57, "633 nm": 63, "650 nm": 64}, "permittivity_at_633_nm": {"ε1": -8.0, "ε2": 20}, "interband_ε2": {"0.5 eV": 97, "0.75 eV": 79, "1 eV": 53, "1.25 eV": 42, "1.5 eV": 31, "2 eV": 20, "3 eV": 13, "5 eV": 8.5}, "plasmonic_quality_−ε1/ε2_at_633_nm": 0.39, "colour_CIELAB": {"L*": 81, "a*": 3, "b*": 5, "C*": 5}, "sunlight_absorbed_by_an_opaque_piece_percent": 36, "daylight_through_a_10_nm_film_percent": 24, "width_of_hyperbolic_range_eV": 0.0, "absorption_of_a_small_sphere_in_water_um2_per_um3": {"400 to 700 nm": 16, "700 to 1350 nm": 3.8}, "mean_interband_ε2_from_800_to_2500_nm": 58}, "ground_state": {"method": "r²SCAN", "program": "dft", "energy_above_hull_meV_per_atom": 85, "magnetic_order": "ferromagnetic", "kind_of_order_is_decided_in_this_method": false}, "notes_on_the_results": {"notes": ["The free electrons' plasma energy is 3.68 eV (3.5 across c and 3.9 along c). With the transitions between bands, the lowest plasmon lies at 15.41 eV, where the mean ε₁ rises through zero and ε₂, with the free electrons' part, is 1.4.", "The mean ε₂ of the transitions between bands is already over 1 at 0.3 eV, the lowest energy that is looked at, so no onset is given. A clear window, in which it stays under 1 just above the plasmon, is looked for only where the plasmon lies under 5 eV.", "At 633 nm, depending on the polarisation, it reflects 61% across c and 67% along c, a contrast of 6 points.", "The absorption of a small sphere of it in water has no strong, clear peak between 0.5 and 5 eV, but rises to 59 μm² per μm³ by 5 eV. The sphere's plasmon needs ε₁ near −3.5 and a small ε₂.", "From 0.58 eV to 0.69 eV, ε₁ is negative for one polarisation and positive for another. But to count as hyperbolic it has to be larger in size than ε₂ in both, and no such range is 0.05 eV wide. Within that stretch it comes nearest at 0.63 eV, where ε is 1.1 + 74i across c and −21 + 144i along c.", "The remaining notes are on the crystal's structure and ground state.", "The magnetic order is undecided, since the lowest states are too close to rank with confidence.", "The ground state leaves out spin–orbit coupling, which is strong on Ru, and can change or remove the moments, and with them the order and any gap."]}, "run_times": {"this_property": ["r²SCAN single point with independent-particle optics (6 atoms, 1,024 k-points, 102 bands, k·p interpolation between the k-points, spin-polarised): 2.8 min on 4 vCPUs (Intel Xeon)."]}}